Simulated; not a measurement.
{"formula": "WRhPt", "space_group": "I4mm", "property": "optical response and colour of a metal", "method": {"name": "r²SCAN", "program": "dft", "known_error": "In our tests on 21 metals, its reflectance near 633 nm missed the measured one by 4 percentage points in the median, but by 19 to 28 in copper, TiN and AuAl₂, and in an earlier test by 38 in VN."}, "notes": ["The spectrum is that of independent particles, without local fields or spin–orbit coupling. The free electrons' damping isn't calculated, but taken as 0.1 eV. The transitions between bands are smeared by 0.1 eV, and their lifetimes, which would smooth peaks and dips, are left out.", "A reflectance is a flat surface's at normal incidence, and the colour is that of its mirror reflection in daylight. They and ε are means over polarisations. The film is free-standing and has that mean ε, and the sunlight is AM1.5G. The sphere is far smaller than the wavelength, and a value for a range is a mean over photon energy.", "The lowest plasmon is taken as the first energy at which ε₁ rises through zero with an ε₂ under 2, or under 5 if that zero is sharp. The strongest peak of energy loss can lie far higher. Over 8 eV ε₁ often grazes zero, so the plasmon can be many eV wide, and another zero could have counted. Its energy hasn't been tested against measurement."], "structure": {"cell": {"a": 2.756, "c": 11.728}, "sites": [["W", "2a", 0, 0, 0], ["Rh", "2a", 0, 0, 0.3448], ["Pt", "2a", 0, 0, 0.6664]], "relaxed_in": "r²SCAN", "starting_structure": "a calculated one from the Alexandria database"}, "values": {"unscreened_plasma_energy_of_free_electrons_eV": 6.65, "least_unscreened_plasma_energy_over_polarisations_eV": 3.73, "polarisation_of_plasmon_and_onset": "across c", "lowest_plasmon_eV": 13.7, "interband_onset_eV": null, "reflectance_percent": {"450 nm": 64, "550 nm": 65, "633 nm": 71, "650 nm": 71}, "permittivity_at_633_nm": {"ε1": -16, "ε2": 31}, "interband_ε2": {"0.5 eV": 58, "0.75 eV": 66, "1 eV": 75, "1.25 eV": 54, "1.5 eV": 52, "2 eV": 29, "3 eV": 19, "5 eV": 9.9}, "plasmonic_quality_−ε1/ε2_at_633_nm": 0.5, "colour_CIELAB": {"L*": 85, "a*": 3, "b*": 2, "C*": 3}, "sunlight_absorbed_by_an_opaque_piece_percent": 29, "daylight_through_a_10_nm_film_percent": 14, "width_of_hyperbolic_range_eV": 0.0, "absorption_of_a_small_sphere_in_water_um2_per_um3": {"400 to 700 nm": 10, "700 to 1350 nm": 2.3}, "mean_interband_ε2_from_800_to_2500_nm": 62}, "ground_state": {"method": "r²SCAN", "program": "dft", "energy_above_hull_meV_per_atom": 57, "magnetic_order": "none"}, "notes_on_the_results": {"notes": ["The free electrons' plasma energy is 6.65 eV (7.7 across c and 3.7 along c). The plasmon is given for light polarised across c, where the crystal conducts best. That polarisation's ε₁ first rises through zero at 9.94 eV, but with an ε₂ of 3.2 that is too damped to count as a plasmon. With such a loss a zero counts only if its width is under a fifth of its energy, and this one's width is 3.64 eV. The lowest zero that is sharp, or has little loss, is the plasmon at 13.70 eV.", "Up to 8 eV, the mean ε₂ of the transitions between bands has a local peak of 76 at 0.9 eV. For light polarised across c, the ε₂ of the transitions between bands is already over 1 at 0.3 eV, the lowest energy that is looked at, so no onset is given. A clear window, in which it stays under 1 just above the plasmon, is looked for only where the plasmon lies under 5 eV.", "At 633 nm, depending on the polarisation, it reflects 72% across c and 68% along c, a contrast of 4 points.", "The absorption of a small sphere of it in water has no strong, clear peak between 0.5 and 5 eV, but rises to 45 μm² per μm³ by 5 eV. The sphere's plasmon needs ε₁ near −3.5 and a small ε₂.", "From 0.45 eV to 1.52 eV, ε₁ is negative for one polarisation and positive for another, and that is the widest of several such stretches. But to count as hyperbolic it has to be larger in size than ε₂ in both, and no such range is 0.05 eV wide. Within that stretch it comes nearest at 0.72 eV, where ε is −63 + 79i across c and 42 + 69i along c."]}, "run_times": {"this_property": ["r²SCAN single point with independent-particle optics (3 atoms, 1,600 k-points, 56 bands, k·p interpolation between the k-points): 78 s on 4 vCPUs (Intel Xeon)."]}}